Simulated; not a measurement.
{"formula": "Fe2Ni7", "space_group": "P-31m", "property": "Bader charges", "method": {"name": "r²SCAN, with Bader's analysis of the density", "program": "our DFT code", "known_error": "In our tests on over 100 crystals, our DFT code's and VASP's mean charges of an element differed by 0.01 e in the median, and by about 0.3 e at most, in perchlorates, where our DFT code's match a calculation with all the electrons."}, "notes": ["Sites are numbered by element in the order of the structure's list, and are given only where an element's atoms differ by 0.05 e or more.", "A Bader charge is not an oxidation state: in a salt it's usually smaller, and in an alloy it also counts how the atoms share the space.", "Our own script averages the atoms' charges, and gives any maximum of the density on a bond between two like atoms of a non-metal or metalloid to those atoms.", "Electrons between the atoms, as in an electride, count as an atom's unless the density has a maximum there.", "The remaining notes are on the crystal's structure and ground state.", "r²SCAN puts the magnetic metals Cr, Fe and Co too low in energy beside many of their compounds, so one that has been made can seem unstable, most of all where that element is among its competing phases.", "r²SCAN can give a metal moments that are too large, or that the real one lacks, and can choose the wrong order."], "values": {"mean_charges_e": {"Fe": 0.37, "Ni": -0.1}, "charges_of_unlike_sites_e": {"Ni1": -0.22, "Ni2": -0.09}, "mean_basin_volumes_Å3": {"Fe": 10.3, "Ni": 11.0}}, "structure": {"cell": {"a": 4.307, "c": 6.06}, "sites": [["Fe", "2c", "1/3", "2/3", 0], ["Ni", "1a", 0, 0, 0], ["Ni", "6k", 0.3368, 0, 0.332]], "relaxed_in": "r²SCAN", "starting_structure": "a calculated one from the Alexandria database"}, "ground_state": {"method": "r²SCAN", "program": "our DFT code", "energy_above_hull_meV_per_atom": 79, "magnetic_order": "ferromagnetic"}, "run_times": {"this_property": ["Our DFT code, r²SCAN single point with Bader charges (9 atoms, 1,152 k-points, spin-polarised): 39 s on 16 vCPUs (AMD EPYC)."]}}